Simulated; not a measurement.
{"formula": "Mn3Co5", "space_group": "Cmmm", "property": "Bader charges", "method": {"name": "r²SCAN, with Bader's analysis of the density", "program": "our DFT code", "known_error": "In our tests on over 100 crystals, our DFT code's and VASP's mean charges of an element differed by 0.01 e in the median, and by about 0.3 e at most, in perchlorates, where our DFT code's match a calculation with all the electrons."}, "notes": ["Sites are numbered by element in the order of the structure's list, and are given only where an element's atoms differ by 0.05 e or more.", "A Bader charge is not an oxidation state: in a salt it's usually smaller, and in an alloy it also counts how the atoms share the space.", "Our own script averages the atoms' charges, and gives any maximum of the density on a bond between two like atoms of a non-metal or metalloid to those atoms.", "Electrons between the atoms, as in an electride, count as an atom's unless the density has a maximum there.", "The remaining notes are on the crystal's structure and ground state.", "r²SCAN puts the magnetic metals Cr, Fe and Co too low in energy beside many of their compounds, so one that has been made can seem unstable, most of all where that element is among its competing phases.", "r²SCAN can give a metal moments that are too large, or that the real one lacks, and can choose the wrong order.", "r²SCAN's large moments on Mn made several metals' volumes over 5% too large in our tests."], "structure": {"cell": {"a": 5.707, "b": 8.064, "c": 4.033}, "sites": [["Mn", "2a", 0, 0, 0], ["Mn", "4j", 0, 0.2455, 0.5], ["Co", "2b", 0.5, 0, 0], ["Co", "4e", 0.25, 0.25, 0], ["Co", "4h", 0.2601, 0, 0.5]], "relaxed_in": "r²SCAN", "starting_structure": "a calculated one from the Alexandria database"}, "values": {"mean_charges_e": {"Mn": 0.45, "Co": -0.27}, "charges_of_unlike_sites_e": {"Co1": 0.0, "Co2": -0.34, "Co3": -0.34}, "mean_basin_volumes_Å3": {"Mn": 10.7, "Co": 12.1}}, "ground_state": {"method": "r²SCAN", "program": "our DFT code", "energy_above_hull_meV_per_atom": 18, "magnetic_order": "ferromagnetic"}, "run_times": {"this_property": ["Our DFT code, r²SCAN single point with Bader charges (8 atoms, 864 k-points, spin-polarised): 35 s on 16 vCPUs (AMD EPYC)."]}}